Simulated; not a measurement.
{"formula": "Na8AuHg2", "space_group": "C2/m", "property": "orbital make-up of the electronic states", "method": {"name": "r²SCAN, with Löwdin's projections of the states", "program": "our DFT code", "known_error": "In our tests on 61 crystals, our DFT code and VASP agreed within 0.05 eV on a centre and 1 point on a share nine times in ten, but another choice of orbitals often changes a share by 10 to 60% of itself, and typically moves a centre by 0.1 eV, or by 0.3 for an early metal's d and 0.7 for a metal's p."}, "notes": ["Our DFT code projects the states on free atoms' orbitals, made orthogonal by Löwdin's method, and our own script averages over energy, so counts and shares are approximate.", "A shell's centre is the mean energy of the middle 80% of its filled states, over all its element's atoms, and its marks are the means around their 10% and 90% points. Its count includes its share of the bonds, so a formally empty shell has one too.", "Energies are from the Fermi level, and states are counted down to −12 eV, or −17 for Hg 5d. A shell may have gaps between its marks, so its centre is a mean and needn't be a level. Weight in a distant band can pull a mark far out, and the centre too.", "Densities of states are of both spins, and are converged to about 5%, except beside narrow peaks and in dips. Those at the Fermi level are averaged over about 0.1 eV, so beside a steep edge they take in its tail.", "These states are calculated without spin–orbit coupling, which would split Au 5d and Hg 5d."], "caution": "Some of these results are doubtful; see the notes after them.", "values": {"filled_shells": {"Au 5d": {"electrons_per_atom": 9.9, "centre_eV": -4.15, "lower_mark_eV": -4.2, "upper_mark_eV": -4.1}, "Hg 5d": {"electrons_per_atom": 10.0, "centre_eV": -7.56, "lower_mark_eV": -7.6, "upper_mark_eV": -7.5}}, "states_at_the_fermi_level_per_eV_per_atom": 0.36, "mean_states_per_eV_per_atom_in_ranges_from_the_fermi_level": {"−1.5 to 0 eV": 0.38, "−0.3 to 0 eV": 0.33, "0 to 0.3 eV": 0.38, "0 to 1.5 eV": 0.43}, "shares_at_the_fermi_level_percent": {"Au 5d": 1, "the rest": 99}, "states_at_the_fermi_level_per_eV_per_atom_of_its_element": {"Au 5d": 0.022, "Hg 5d": 0.006}}, "structure": {"cell": {"a": 17.948, "b": 5.152, "c": 7.124, "beta": 110.32}, "sites": [["Na", "4i", 0.0975, 0, 0.4328], ["Na", "4i", 0.1575, 0, 0.9489], ["Na", "4i", 0.2982, 0, 0.718], ["Na", "4i", 0.4803, 0, 0.2146], ["Au", "2a", 0, 0, 0], ["Hg", "4i", 0.3207, 0, 0.3046]], "relaxed_in": "r²SCAN", "starting_structure": "a calculated one from the Alexandria database"}, "ground_state": {"method": "r²SCAN", "program": "our DFT code", "energy_above_hull_meV_per_atom": 11, "magnetic_order": "none"}, "notes_on_the_results": {"notes": ["Within 1.5 eV of the Fermi level the density of states, per eV and atom and averaged over about 0.1 eV, is highest (0.64) at −1.05 eV. It stays above half of that from −1.48 to −0.83 eV. Within 1.5 eV of the Fermi level it is lowest (0.23) at −0.70 eV.", "The rest of the states lies in shells that aren't named, such as most elements' outer s, or in no orbital, as between the atoms. At the Fermi level it is so large that the named shells are a poor description. Most metals' empty p shells aren't projected on, so their neighbours' counts and shares take in part of that weight."]}, "run_times": {"this_property": ["Our DFT code, r²SCAN single point with density of states (11 atoms, 294 k-points, 1,690-point k-mesh for the density of states): 93 s on 16 vCPUs (Intel Xeon)."]}}